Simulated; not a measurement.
{"formula": "AgInTe2", "space_group": "I-42d", "property": "relaxed structure and ground state", "method": {"name": "RPBE", "program": "dft", "in_general": "The crystal is relaxed with density functional theory in a plane-wave PAW code, using RPBE, a GGA functional, with spin. DFT starts from a learned potential's guess (PET-MAD or PET-OMat) where that lies near the starting structure, and from the starting structure too where the guess goes far. A few collinear magnetic orders are tried wherever a moment survives, and the relaxation keeps the starting symmetry unless such an order lowers it. All this is at 0 K, for perfectly ordered crystals, without zero-point energy, spin–orbit coupling, a Hubbard U or long-range dispersion forces.", "caveats": ["Spin–orbit coupling, which is left out, may narrow or close this gap. In our tests on 257 tellurides, pooled over methods from PBE and r²SCAN to hybrids and G₀W₀, it took 0.2 eV off the gap in the median, and up to 0.6."]}, "structure": {"cell": {"a": 6.678, "c": 13.167}, "sites": [["Ag", "4a", 0, 0, 0], ["In", "4b", 0, 0, 0.5], ["Te", "8d", 0.2476, 0.25, 0.125]], "relaxed_in": "RPBE", "starting_structure": "a measured one from the Crystallography Open Database", "before_relaxation": {"space_group": "I-42d", "cell": {"a": 6.467, "c": 12.633}, "sites": [["Ag", "4a", 0, 0, 0], ["In", "4b", 0, 0, 0.5], ["Te", "8d", 0.2618, 0.25, 0.125]]}}, "values": {"volume_Å3_per_atom": 36.7, "density_g_per_cm3": 5.41, "formation_energy_eV_per_atom": -0.326, "band_gap_eV": 0.09, "least_direct_gap_eV": 0.09, "magnetic_order": "none"}, "measured": ["Measured at an unlisted temperature: a = 6.467 Å and c = 12.633 Å (Kasiviswanathan et al., Journal of Materials Science Letters, 1986; COD 1509412). The relaxed volume is 11.1% larger. In the measured cell, the relaxed fractional coordinates put every atom within 0.10 Å of its measured place."], "notes_on_the_results": {"notes": ["Relaxed AgInTe₂: space group I-42d, 8 atoms in the primitive cell, 36.70 Å³ per atom, 5.41 g/cm³", "Neighbours: Ag has 4 Te at 2.87 Å [AgTe₄ tetrahedron]. In has 4 Te at 2.89 Å [InTe₄ tetrahedron]. Te has 2 Ag at 2.87 Å and 2 In at 2.89 Å.", "Formation energy: −0.326 eV per atom, from fcc Ag (space group Fm-3m), tetragonal In (space group I4/mmm) and trigonal Te (space group P3_121).", "Magnetism: no moments. No lower state came from starting with parallel spins.", "Band gap (RPBE): 0.09 eV, direct, at Γ. Spin–orbit coupling, which is left out, may narrow or close this gap. In our tests on 257 tellurides, pooled over methods from PBE and r²SCAN to hybrids and G₀W₀, it took 0.2 eV off the gap in the median, and up to 0.6."]}, "run_times": {"this_calculation": ["RPBE single point, 4 runs (8 atoms): from 7 s (147 k-points, light settings) to 27 s (147 k-points, spin-polarised, light settings) on 4 vCPUs (AMD EPYC), summing to 61 s.", "RPBE relaxation, 2 runs (8 atoms): 25 s (75 k-points, 5 steps) and 30 s (147 k-points, 4 steps) on 4 vCPUs (AMD EPYC).", "RPBE relaxation (8 atoms, 392 k-points, 3 steps): 21 s on 16 vCPUs (AMD EPYC).", "RPBE single point with band energies, 3 runs (8 atoms, 147 k-points): from 10 s (bands at 3 k-points) to 34 s (bands at 90 k-points) on 4 vCPUs (AMD EPYC), summing to 57 s.", "Together these used 17 vCPU-minutes."]}}